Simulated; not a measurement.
{"formula": "BaCuP", "space_group": "P6_3/mmc", "property": "relaxed structure and formation energy", "method": {"name": "r²SCAN", "program": "dft", "known_error": "On compounds other than oxides and halides in our tests, it missed measured formation enthalpies by 0.06 eV per atom and volumes by 1.6% on average. Its competing phases and elements may have used one too. Put on one zero, their energies agreed within 0.13 meV per atom in nine of ten, but about one magnetic run in fifty ended in another state."}, "notes": ["A learned potential took the relaxation's first steps, and DFT finished it. No distortion of lower symmetry was looked for, except any that an order of spins or orbitals brings, so the crystal may be unstable against one.", "The hull is built from a list of measured and predicted phases of these elements, in the same method. Most of those were relaxed by a learned potential and then loosely by DFT, which in a few left the potential's cell as it was.", "In our tests the cohesive energies of 22 transition metals missed by 0.4 eV per atom on average, and a compound carries its elements' errors in proportion.", "The states at the Fermi level are averaged over about 0.1 eV.", "The formation energy is relative to bcc Ba, fcc Cu and black P (measured enthalpies usually start from red P or else from white P, which lies higher)."], "caution": "Some of these results are doubtful; see the notes after them.", "values": {"formation_energy_eV_per_atom": -0.886, "energy_above_hull_meV_per_atom": 0, "cohesive_energy_eV_per_atom": 3.99, "band_gap_eV": 0.0, "states_at_fermi_level_per_eV_per_atom": 0.11, "unenhanced_sommerfeld_coefficient_mJ_per_K2_per_mol_of_atoms": 0.25, "density_g_per_cm3": 5.5, "volume_Å3_per_atom": 23.33, "magnetic_order": "none", "dimensions_of_bonding": 3, "is_polar": false, "nearest_neighbours_Å": {"Cu–P": 2.42, "Ba–Cu": 3.34}, "neighbours": {"Ba": "6 Cu at 3.34 Å and 6 P at 3.34 Å [BaP₆ octahedron, angles 78 to 102°]", "Cu": "3 P at 2.42 Å and 6 Ba at 3.34 Å [CuP₃ trigonal plane]", "P": "3 Cu at 2.42 Å and 6 Ba at 3.34 Å [PCu₃Ba₆ tricapped trigonal prism]"}, "lowest_mixture_of_other_formulas": [{"formula": "Ba2CuP2", "space_group": "C2/m", "share_of_atoms": 0.833, "formation_energy_eV_per_atom": -0.992, "structure_is_from": "Alexandria"}, {"formula": "Cu", "share_of_atoms": 0.167}], "energy_above_that_mixture_meV_per_atom": -59}, "structure": {"cell": {"a": 4.189, "c": 9.21}, "sites": [["Ba", "2a", 0, 0, 0], ["Cu", "2c", "1/3", "2/3", 0.25], ["P", "2d", "1/3", "2/3", 0.75]], "relaxed_in": "r²SCAN", "before_relaxation": {"source": "a calculated one from the Materials Project", "space_group": "P6_3/mmc", "cell": {"a": 4.198, "c": 9.251}, "sites": [["Ba", "2a", 0, 0, 0], ["Cu", "2c", "1/3", "2/3", 0.25], ["P", "2d", "1/3", "2/3", 0.75]]}}, "notes_on_the_results": {"notes": ["Through its 6 P, Ba shares faces with 2 Ba, edges with 6 Ba and 6 Cu, and corners with 12 Ba (Ba–P–Ba 138°) and 6 Cu. Through its 3 P, Cu shares edges with 6 Ba, and corners with 6 Ba and 6 Cu (Cu–P–Cu 120°).", "Learned potentials relaxed some other structures of this formula and put them higher, and DFT didn't calculate them, so one may still be lower. The nearest is in space group Pnma, and is estimated to lie about 50 meV per atom higher.", "The relaxed crystal is itself among the listed phases, one from the Materials Project, and the Materials Project or the COD lists a sample in its space group.", "No lower state came from starting with parallel spins.", "It has no gap, as the valence and conduction bands overlap, by at least 0.42 eV."]}, "run_times": {"relaxation_and_ground_state": ["r²SCAN single point, 5 runs (6 atoms): from 8 s (324 k-points, light settings) to 15 s (864 k-points) on 4 vCPUs (AMD EPYC), summing to 55 s.", "r²SCAN relaxation (6 atoms, 324 k-points, 4 steps): 10 s on 4 vCPUs (AMD EPYC).", "r²SCAN single point with band energies, 2 runs (6 atoms, 500 k-points): 9 s (bands at 8 k-points) and 18 s (bands at 138 k-points) on 4 vCPUs (AMD EPYC).", "r²SCAN single point with band energies (6 atoms, 500 k-points, bands at 380 k-points): 8 s on 16 vCPUs (AMD EPYC).", "Together these used 8.3 vCPU-minutes."]}}